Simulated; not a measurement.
{"formula": "Ag4SiO4", "space_group": "P4_2/n", "property": "point defect", "of": {"defect": "Ag vacancy"}, "method": {"name": "r²SCAN supercell at one k-point, searched from several starting structures in PBEsol, corrected for its size, and set against HSE06's band edges", "program": "VASP 6.6.1, with our DFT code for the band edges and the permittivity, and pydefect 0.10.1 for the correction", "known_error": "This sort of defect wasn't checked systematically, but donors' levels deeper than 0.1 eV were 0.4 eV from measured ones on average, and anion vacancies' 0.6 eV, and localised holes were up to 0.8 eV too deep; formation energies were 0.5 eV off for Schottky and Frenkel pairs, nearly all in halides, and a like calculation of neutral oxygen vacancies was 0.8 eV off."}, "notes": ["Charges from +1 to −1 were calculated, in a supercell of 72 atoms whose images lie 10.5 Å apart. There, at one mean-value k-point, away from Γ, VASP relaxed ten defect structures with PBEsol, and then, with r²SCAN, the best at each charge that the defect held. A relaxation stops, often at its first step in the second functional, once it is predicted to gain under 4 meV more in the first or 8 meV in the second, and that gain is counted. One that runs out of steps may have up to 50 meV left. The size correction (after Kumagai and Oba) uses a static permittivity of 8.6 to 9.1 by axis.", "The remaining notes are on the crystal's structure and ground state.", "r²SCAN puts Cu's and Ag's filled d levels too high, so such a compound's gap is typically 0.8 to 1.5 eV too narrow, and can close."], "caution": "Some of these results are doubtful; see the notes after them.", "structure": {"origin_choice": 2, "cell": {"a": 7.415, "c": 4.758}, "sites": [["Ag", "8g", 0.0733, 0.6389, 0.208], ["Si", "2a", 0.25, 0.25, 0.25], ["O", "8g", 0.0794, 0.1871, 0.0549]], "relaxed_in": "r²SCAN", "starting_structure": "a measured one from the Crystallography Open Database"}, "values": {"host_band_gap_eV": 1.85, "stable_charges": [0, -1], "further_charges_may_be_stable": true, "transition_levels": [{"charges": "0/-1", "above_valence_band_eV": 0.5, "below_conduction_band_eV": 1.35, "kind": "hole localised at the defect"}], "formation_energy_with_fermi_level_at_valence_band_top_eV": {"0": 1.46, "-1": 1.96}, "formation_energy_with_fermi_level_in_mid_gap_eV": 1.04, "growth_for_these_energies": {"chemical_potentials_from_elements_at_0_K_eV": {"Ag": -0.03}, "in_equilibrium_with": ["solid SiO₂ from the Materials Project", "solid Ag₃O from the Materials Project"]}, "unpaired_electrons": {"0": 1, "-1": 0}}, "ground_state": {"method": "r²SCAN", "program": "our DFT code", "energy_above_hull_meV_per_atom": 0, "magnetic_order": "none"}, "notes_on_the_results": {"notes": ["Aligned by the mean electrostatic potential, HSE06's valence-band top lies 0.68 eV below r²SCAN's, and its conduction-band bottom 0.20 eV above r²SCAN's, whose gap is 0.97 eV with the supercell's settings. Unless it is said below, a deep level stays put while those edges move, so its depth changes by that edge's shift.", "At the level (0/−1) the hole is localised on a single Ag (one with 3 O neighbours). Its energy is taken from the orbital that it empties, in the distorted cell with that orbital filled, since r²SCAN would spread it out, and moves with the valence-band top from r²SCAN to HSE06. In our tests holes that spread this far over their neighbours came out 0.2 to 0.3 eV too deep in a cell of the usual size. It isn't known whether the defect can turn positive, since no starting structure put a second hole into the first one's distortion.", "At a charge of −1, its 3 nearest O (at first 2.12 to 2.58 Å away) move about 0.05 Å outwards. At a charge of 0 the defect has the localised hole. 39% of its orbital is on one Ag, with 18% in all on two O nearby. The Ag's 3 bonds to O, of 2.12 to 2.44 Å, shorten by between 0.05 and 0.23 Å. The Ag moves 0.19 Å relative to those neighbours.", "By these energies the crystal can't form from O₂ at 1000 K and 1 bar (−1.10 eV for O), so the growth that needs the least of that gas is taken, whether or not it is the best.", "The following capture's numbers are only for information, and aren't settled, since the carrier is loosely trapped, and in GaN such a one's emission came out 0.8 eV too low. At a charge of 0 the defect can capture an electron from the conduction-band bottom, which frees 1.35 eV. The atoms then move, by 3.0 amu^½ Å in mass-weighted distance, and give 0.37 eV to phonons, so the emission peaks at 0.97 eV. Of that relaxation, 0.14 eV is the correction for the cell's size, mostly for the ions' polarisation beyond it. The motion and its forces are only those within the cell. By the forces that set off that motion, the phonons' mean energy is 58 meV, and so the Huang–Rhys factor is 6.5. That makes the band 0.35 eV wide at half its height in the cold, and 0.38 eV at 300 K. The two states' parabolas cross 0.63 eV up, which is the classical barrier to capture without light. Any error in HSE06's gap passes into these energies.", "With the Fermi level at the valence-band top, the formation energy is 4.62 eV at a charge of +1. By these runs that charge is never stable, and in a larger cell the defect may not keep it."]}, "run_times": {"this_property": ["Our DFT code, r²SCAN single point (18 atoms, 45 k-points): 9 s on 4 vCPUs (AMD EPYC).", "Our DFT code, HSE06 single point with band energies (18 atoms, 54 k-points, bands at 2 k-points): 82 s on 16 vCPUs (AMD EPYC).", "Our DFT code, r²SCAN single point with band energies (18 atoms, 64 k-points, bands at 4 k-points): 10 s on 4 vCPUs (AMD EPYC).", "Our DFT code, r²SCAN DFPT Γ-point phonons, permittivity and Born charges with their ground state (18 atoms, 90 k-points, further k-points of its own for the field's response): 4.6 min on 4 vCPUs (Intel Xeon 6975P-C).", "pydefect, finite-size charge corrections, 12 runs: 2 to 4 s each on 4 vCPUs, summing to 27 s.", "Its runs, timed or not, include those on the perfect crystal, and any on an element, but not those behind its hull of competing phases."]}}